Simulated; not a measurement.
{"formula": "K2Ni(SO4)2·6H2O", "space_group": "P2_1/c", "property": "Bader charges", "method": {"name": "r²SCAN+U (U = 2.4 eV on Ni), with Bader's analysis of the density", "program": "our DFT code", "known_error": "In our tests on over 100 crystals, our DFT code's and VASP's mean charges of an element differed by 0.01 e in the median, and by about 0.3 e at most, in perchlorates, where our DFT code's match a calculation with all the electrons."}, "notes": ["Sites are numbered by element in the order of the structure's list, and are given only where an element's atoms differ by 0.05 e or more.", "A Bader charge is not an oxidation state: in a salt it's usually smaller, and in an alloy it also counts how the atoms share the space.", "Our own script averages the atoms' charges, and gives any maximum of the density on a bond between two like atoms of a non-metal or metalloid to those atoms.", "The remaining notes are on the crystal's structure and ground state.", "In our tests on oxides of divalent Mn or Ni, the gap in r²SCAN with a U was mostly too narrow, by up to 1.8 eV.", "r²SCAN+U can choose the wrong magnetic order, or give one to a crystal that really has none."], "caution": "The crystal's structure or ground state is in some doubt; see the notes after the results.", "values": {"mean_charges_e": {"K": 0.9, "Ni": 1.41, "H": 0.64, "S": 4.06, "O": -1.36}, "charges_of_unlike_sites_e": {"O1": -1.26, "O2": -1.43, "O3": -1.25, "O4": -1.43, "O5": -1.26, "O6": -1.43, "O7": -1.44}, "mean_basin_volumes_Å3": {"K": 20.7, "Ni": 9.0, "H": 1.7, "S": 3.6, "O": 17.1}}, "structure": {"cell": {"a": 6.132, "b": 12.101, "c": 8.921, "beta": 104.71}, "sites": [["K", "4e", 0.3449, 0.1569, 0.6357], ["Ni", "2a", 0, 0, 0], ["H", "4e", 0.0014, 0.6894, 0.6398], ["H", "4e", 0.0727, 0.5992, 0.7691], ["H", "4e", 0.0885, 0.123, 0.2518], ["H", "4e", 0.3181, 0.0862, 0.2174], ["H", "4e", 0.3292, 0.6448, 0.5278], ["H", "4e", 0.3408, 0.5571, 0.4012], ["S", "4e", 0.2768, 0.633, 0.0874], ["O", "4e", 0.035, 0.1145, 0.8317], ["O", "4e", 0.0537, 0.6712, 0.1047], ["O", "4e", 0.1644, 0.1118, 0.1687], ["O", "4e", 0.2496, 0.5713, 0.9411], ["O", "4e", 0.3016, 0.5664, 0.5005], ["O", "4e", 0.3846, 0.5593, 0.2185], ["O", "4e", 0.4266, 0.7298, 0.0894]], "relaxed_in": "r²SCAN+U (U = 2.4 eV on Ni)", "starting_structure": "a calculated one from the Materials Project"}, "ground_state": {"method": "r²SCAN+U", "program": "our DFT code", "energy_above_hull_meV_per_atom": 0, "magnetic_order": "ferromagnetic", "kind_of_order_is_decided_in_this_method": false}, "notes_on_the_results": {"notes": ["The remaining notes are on the crystal's structure and ground state.", "The magnetic order is undecided, since the lowest states are too close to rank with confidence."]}, "run_times": {"this_property": ["Our DFT code, r²SCAN+U single point with Bader charges, stopped by an error (62 atoms, 72 k-points, spin-polarised): 2.7 min on 16 vCPUs (AMD EPYC).", "Our DFT code, r²SCAN+U single point with Bader charges, stopped by an error (62 atoms, 72 k-points, spin-polarised): 3.4 min on 32 vCPUs (AMD EPYC).", "Our DFT code, r²SCAN+U single point with Bader charges (62 atoms, 72 k-points, spin-polarised): 2.5 min on 16 vCPUs (AMD EPYC).", "Together these used 3.2 vCPU-hours."]}}